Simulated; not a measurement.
{"formula": "MgMo2Ir3", "space_group": "P4/mmm", "property": "Bader charges", "method": {"name": "r²SCAN, with Bader's analysis of the density", "program": "our DFT code", "known_error": "In our tests on over 100 crystals, our DFT code's and VASP's mean charges of an element differed by 0.01 e in the median, and by about 0.3 e at most, in perchlorates, where our DFT code's match a calculation with all the electrons."}, "notes": ["Sites are numbered by element in the order of the structure's list, and are given only where an element's atoms differ by 0.05 e or more.", "A Bader charge is not an oxidation state: in a salt it's usually smaller, and in an alloy it also counts how the atoms share the space.", "Our own script averages the atoms' charges, and gives any maximum of the density on a bond between two like atoms of a non-metal or metalloid to those atoms.", "Electrons between the atoms, as in an electride, count as an atom's unless the density has a maximum there.", "The values leave out spin–orbit coupling."], "structure": {"cell": {"a": 2.815, "c": 11.238}, "sites": [["Mg", "1a", 0, 0, 0], ["Mo", "2g", 0, 0, 0.3285], ["Ir", "1d", 0.5, 0.5, 0.5], ["Ir", "2h", 0.5, 0.5, 0.1699]], "relaxed_in": "r²SCAN", "starting_structure": "a calculated one from the Alexandria database"}, "values": {"mean_charges_e": {"Mg": 1.59, "Mo": 0.94, "Ir": -1.16}, "charges_of_unlike_sites_e": {"Ir1": -0.89, "Ir2": -1.29}, "mean_basin_volumes_Å3": {"Mg": 5.0, "Mo": 12.4, "Ir": 19.7}}, "ground_state": {"method": "r²SCAN", "program": "our DFT code", "energy_above_hull_meV_per_atom": 19, "magnetic_order": "none"}, "run_times": {"this_property": ["Our DFT code, r²SCAN single point with Bader charges (6 atoms, 972 k-points): 19 s on 4 vCPUs (AMD EPYC)."]}}